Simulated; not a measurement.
{"material": "amorphous Hf₀.₆Si₀.₄O₂ on InP", "family": "amorphous insulators on silicon, germanium and other cubic channels", "design": {"channel": "InP", "host": "Hf", "guest": "Si", "share": 0.4, "nitrogen": 0}, "what": "one cell of amorphous Hf₀.₆Si₀.₄O₂", "formula": "Hf21O70Si14", "method": "Quenched from the melt with the learned potential PET-MAD, which also gave the vibrations, and relaxed with its cell in r²SCAN (our DFT code). The gap with vibrations is from one snapshot, so its difference from the gap at rest is noisy. A gap is at Γ. It passes over one filled level for every 20 anions, and up to as many empty ones that are spread over fewer than ten atoms. The optical permittivity is from r²SCAN in VASP.", "check_against_measurements": {"summary": "This method failed its check, against internal photoemission from one group on 12 channels and photoemission from seven groups on silicon. Between channels, a change in the insulator's conduction edge over the channel's valence edge was 0.68 eV off (root mean square), where 0.5 was allowed and predicting no change gives 0.70. A change of insulator was 0.69 eV off for electrons, against 0.64, and 0.87 for holes, against 0.92. Without silica, both were about twice as far off as predicting no change. Against internal photoemission, the conduction edges of insulators other than silica lay 0.5 eV too low on silicon, on average, and 0.5 eV too high on germanium. Barriers for holes were 0.7 eV too high on average, and Al₂O₃'s and HfO₂'s on silicon 0.9 to 2.3 eV too high. Nine of the alloy channels weren't compared, SiGe among them. The channel's gap, which the barrier for electrons subtracts, is unchecked, as are the density, the permittivity and the bonds.", "properties": {}}, "caveats": ["By our own rule, a cell is partly crystallised if its cations' strongest Bragg peak is over half a perfect crystal's. Glassy ones have 0.15 to 0.4 of it, and some lie between.", "The hybrid's gaps of these glasses can miss those of real films by about 2 eV either way. Silica's is 9.9 eV against a measured 8.9 (Afanas'ev and Stesmans, 2000)."], "quench_ps": 13.8, "partly_crystallised": false, "density_g_cm3": 6.042, "optical_permittivity_zz": 3.193, "gap_ev": {"r2scan": 5.042, "hse06": 6.182, "dielectric_dependent_pbe0": 7.584, "dielectric_dependent_pbe0_with_vibrations": 7.443}, "cations": {"Hf": {"anions_around": 6.143, "median_bond_angstrom": 2.113}, "Si": {"anions_around": 4.0, "median_bond_angstrom": 1.627}}, "largest_force_left_ev_angstrom": 0.032, "structure_from_learned_potential": {"lattice_angstrom": [[11.315, 0.0, 0.0], [0.0, 11.315, 0.0], [0.0, 0.0, 11.315]], "sites_fractional": [["Hf", 0.1609, 0.2907, 0.6243], ["O", 0.9059, 0.8597, 0.7208], ["Hf", 0.2777, 0.8157, 0.0347], ["Si", 0.0299, 0.3271, 0.8722], ["Hf", 0.748, 0.67, 0.4292], ["O", 0.3534, 0.183, 0.5301], ["O", 0.0964, 0.208, 0.9145], ["Si", 0.8526, 0.7639, 0.8137], ["Si", 0.1603, 0.9555, 0.3948], ["O", 0.6127, 0.6448, 0.5504], ["Si", 0.0334, 0.693, 0.1493], ["O", 0.5726, 0.3288, 0.1913], ["O", 0.5256, 0.1741, 0.6919], ["O", 0.714, 0.1463, 0.8062], ["O", 0.4886, 0.554, 0.2292], ["O", 0.0944, 0.2514, 0.1976], ["O", 0.6277, 0.7056, 0.0445], ["Hf", 0.3834, 0.0725, 0.1032], ["O", 0.1107, 0.6166, 0.2499], ["O", 0.2403, 0.9848, 0.0147], ["O", 0.3413, 0.6931, 0.1532], ["Hf", 0.1995, 0.2864, 0.0658], ["O", 0.6889, 0.7284, 0.2719], ["Hf", 0.6209, 0.59, 0.9004], ["Hf", 0.2958, 0.2035, 0.3611], ["O", 0.5413, 0.1301, 0.0524], ["Si", 0.4183, 0.9457, 0.3961], ["O", 0.4345, 0.8918, 0.1101], ["O", 0.2556, 0.4463, 0.0994], ["O", 0.7443, 0.3139, 0.624], ["O", 0.7721, 0.497, 0.9212], ["O", 0.0468, 0.0165, 0.4633], ["O", 0.9225, 0.6096, 0.1003], ["O", 0.9739, 0.3457, 0.586], ["Hf", 0.9533, 0.5032, 0.6801], ["O", 0.7135, 0.0006, 0.3569], ["O", 0.4704, 0.4598, 0.5214], ["Si", 0.3361, 0.4718, 0.4757], ["Hf", 0.7238, 0.3179, 0.8272], ["O", 0.7134, 0.1711, 0.2105], ["O", 0.0649, 0.6016, 0.5963], ["O", 0.3243, 0.2215, 0.1845], ["Hf", 0.5117, 0.7479, 0.1919], ["Hf", 0.8663, 0.4512, 0.0659], ["O", 0.5202, 0.9714, 0.4936], ["Hf", 0.5914, 0.785, 0.665], ["O", 0.1188, 0.1216, 0.6918], ["O", 0.4985, 0.6526, 0.7842], ["Hf", 0.0133, 0.9905, 0.6406], ["O", 0.2486, 0.663, 0.7426], ["O", 0.9196, 0.675, 0.4139], ["O", 0.9035, 0.127, 0.621], ["O", 0.4575, 0.8215, 0.3393], ["Si", 0.6636, 0.9721, 0.4843], ["Si", 0.774, 0.0377, 0.2344], ["O", 0.2893, 0.9485, 0.4604], ["O", 0.2737, 0.5939, 0.4186], ["O", 0.357, 0.7944, 0.888], ["O", 0.9541, 0.6549, 0.7974], ["O", 0.7126, 0.4887, 0.171], ["Si", 0.3734, 0.7264, 0.7642], ["O", 0.1391, 0.829, 0.3369], ["O", 0.7189, 0.2885, 0.0097], ["O", 0.8913, 0.3585, 0.2182], ["Si", 0.5706, 0.4711, 0.146], ["Hf", 0.0989, 0.7482, 0.7242], ["O", 0.8516, 0.2437, 0.4207], ["O", 0.3128, 0.1793, 0.9705], ["O", 0.9486, 0.7997, 0.1922], ["O", 0.8977, 0.3318, 0.8158], ["O", 0.736, 0.9443, 0.1357], ["Hf", 0.0187, 0.1718, 0.3269], ["O", 0.0932, 0.8225, 0.5665], ["Hf", 0.749, 0.3472, 0.3042], ["Hf", 0.7925, 0.7809, 0.1121], ["O", 0.418, 0.8009, 0.6518], ["Hf", 0.2203, 0.0775, 0.8418], ["O", 0.4135, 0.0569, 0.3015], ["Hf", 0.2874, 0.5453, 0.2338], ["O", 0.6106, 0.9443, 0.7379], ["O", 0.8493, 0.8032, 0.9488], ["O", 0.8052, 0.5475, 0.6107], ["Si", 0.863, 0.2512, 0.5675], ["O", 0.3499, 0.033, 0.7335], ["O", 0.248, 0.4295, 0.5758], ["Si", 0.6357, 0.0806, 0.708], ["O", 0.3253, 0.3902, 0.352], ["O", 0.1393, 0.2445, 0.4463], ["O", 0.7087, 0.8394, 0.5211], ["O", 0.9111, 0.062, 0.2446], ["O", 0.1227, 0.7313, 0.0452], ["O", 0.7188, 0.7145, 0.7841], ["O", 0.2967, 0.2457, 0.7399], ["Hf", 0.634, 0.4711, 0.5881], ["O", 0.1753, 0.0661, 0.3003], ["O", 0.5341, 0.4804, 0.01], ["Hf", 0.0923, 0.6875, 0.434], ["O", 0.6133, 0.4446, 0.7656], ["O", 0.6971, 0.0749, 0.5759], ["O", 0.7117, 0.4787, 0.4126], ["Si", 0.6308, 0.2237, 0.1016], ["O", 0.025, 0.3963, 0.9983], ["O", 0.125, 0.9153, 0.7857], ["Si", 0.3859, 0.156, 0.6692], ["O", 0.0992, 0.3977, 0.7686]]}, "structure_after_r2scan": {"lattice_angstrom": [[11.379, 0.403, -0.004], [0.403, 11.341, 0.086], [-0.004, 0.086, 11.219]], "sites_fractional": [["Hf", 0.1557, 0.2849, 0.6156], ["O", 0.9085, 0.8611, 0.7267], ["Hf", 0.2701, 0.8199, 0.0374], ["Si", 0.0286, 0.3196, 0.8744], ["Hf", 0.7531, 0.6651, 0.4372], ["O", 0.3272, 0.1828, 0.5258], ["O", 0.1105, 0.2072, 0.9216], ["Si", 0.8501, 0.7657, 0.8141], ["Si", 0.1604, 0.9624, 0.3933], ["O", 0.6038, 0.6476, 0.5497], ["Si", 0.0332, 0.6944, 0.1451], ["O", 0.5701, 0.3288, 0.1907], ["O", 0.5154, 0.1719, 0.6696], ["O", 0.6953, 0.1479, 0.8037], ["O", 0.4909, 0.551, 0.2297], ["O", 0.1241, 0.2704, 0.2049], ["O", 0.6312, 0.7046, 0.0471], ["Hf", 0.3916, 0.0651, 0.1019], ["O", 0.1141, 0.6199, 0.2479], ["O", 0.2355, 0.9909, 0.0235], ["O", 0.3382, 0.6962, 0.1574], ["Hf", 0.2162, 0.2935, 0.0584], ["O", 0.6905, 0.7242, 0.2737], ["Hf", 0.63, 0.595, 0.9002], ["Hf", 0.2809, 0.2089, 0.3459], ["O", 0.5494, 0.1192, 0.0649], ["Si", 0.4187, 0.9426, 0.3964], ["O", 0.4349, 0.8838, 0.106], ["O", 0.2658, 0.4522, 0.0927], ["O", 0.7419, 0.3185, 0.6268], ["O", 0.7825, 0.491, 0.9257], ["O", 0.0512, 0.0273, 0.4683], ["O", 0.9271, 0.6076, 0.1051], ["O", 0.9674, 0.3468, 0.5893], ["Hf", 0.9557, 0.5126, 0.6733], ["O", 0.7393, 0.9885, 0.3631], ["O", 0.4636, 0.4579, 0.5266], ["Si", 0.3292, 0.4689, 0.4787], ["Hf", 0.7254, 0.3124, 0.8309], ["O", 0.7136, 0.169, 0.2221], ["O", 0.0673, 0.6056, 0.5964], ["O", 0.3399, 0.2242, 0.1766], ["Hf", 0.5109, 0.7396, 0.1942], ["Hf", 0.8756, 0.4528, 0.0721], ["O", 0.5279, 0.9671, 0.4857], ["Hf", 0.5844, 0.789, 0.664], ["O", 0.1151, 0.1234, 0.6955], ["O", 0.5005, 0.6672, 0.7917], ["Hf", 0.0157, 0.9944, 0.6438], ["O", 0.2536, 0.665, 0.7426], ["O", 0.922, 0.6751, 0.4119], ["O", 0.8976, 0.1298, 0.6307], ["O", 0.4583, 0.8163, 0.3415], ["Si", 0.6721, 0.9653, 0.484], ["Si", 0.7884, 0.0363, 0.2386], ["O", 0.2898, 0.9478, 0.4594], ["O", 0.2691, 0.5954, 0.4203], ["O", 0.343, 0.8066, 0.8849], ["O", 0.9533, 0.6519, 0.7979], ["O", 0.7147, 0.4783, 0.1704], ["Si", 0.3692, 0.7351, 0.7636], ["O", 0.1374, 0.837, 0.3382], ["O", 0.7102, 0.2785, 0.0105], ["O", 0.8969, 0.3377, 0.2205], ["Si", 0.5728, 0.4683, 0.1425], ["Hf", 0.0958, 0.7473, 0.728], ["O", 0.852, 0.244, 0.4243], ["O", 0.3265, 0.1707, 0.9642], ["O", 0.9447, 0.8005, 0.1913], ["O", 0.8975, 0.2981, 0.8334], ["O", 0.7446, 0.9516, 0.1378], ["Hf", 0.0137, 0.1921, 0.3121], ["O", 0.0889, 0.8233, 0.5689], ["Hf", 0.7458, 0.3422, 0.3043], ["Hf", 0.7876, 0.7833, 0.1172], ["O", 0.4107, 0.8065, 0.6482], ["Hf", 0.2239, 0.0724, 0.843], ["O", 0.4077, 0.0527, 0.2992], ["Hf", 0.2895, 0.5458, 0.2313], ["O", 0.6037, 0.9457, 0.7369], ["O", 0.8422, 0.7993, 0.951], ["O", 0.8056, 0.5542, 0.5976], ["Si", 0.8628, 0.2552, 0.5713], ["O", 0.3518, 0.0299, 0.7289], ["O", 0.2388, 0.4246, 0.5737], ["Si", 0.6283, 0.0799, 0.703], ["O", 0.3237, 0.391, 0.3521], ["O", 0.1238, 0.2545, 0.4372], ["O", 0.7139, 0.8302, 0.5272], ["O", 0.9216, 0.0682, 0.24], ["O", 0.1198, 0.7346, 0.0404], ["O", 0.721, 0.7167, 0.7813], ["O", 0.2889, 0.2423, 0.7392], ["Hf", 0.6267, 0.4753, 0.5865], ["O", 0.1713, 0.0707, 0.2948], ["O", 0.5398, 0.4881, 0.0059], ["Hf", 0.093, 0.695, 0.4327], ["O", 0.6219, 0.456, 0.7682], ["O", 0.6988, 0.067, 0.5753], ["O", 0.7065, 0.4733, 0.4128], ["Si", 0.6299, 0.2168, 0.1068], ["O", 0.0296, 0.3956, 0.9974], ["O", 0.1259, 0.9134, 0.7865], ["Si", 0.3773, 0.153, 0.6623], ["O", 0.085, 0.3942, 0.7673]]}, "run_times": ["r²SCAN and HSE06 on the channel's crystal in our DFT code (8 atoms): 28 s on 16 vCPUs (AMD EPYC).", "melt, quench and vibrations of the glass with PET-MAD, 6 runs (105 atoms): 1,187 to 1,259 s each on 4 vCPUs (Intel Xeon).", "r²SCAN relaxation of the glass in our DFT code, 6 runs (105 atoms): 178 to 429 s each on 16 vCPUs (AMD EPYC, Intel Xeon).", "levels of the glass in our DFT code, once with HSE06 and twice with dielectric-dependent PBE0, 6 runs (105 atoms): 356 to 573 s each on 16 vCPUs (AMD EPYC, Intel Xeon).", "melt and quench of the insulator on the channel with PET-MAD, 10 runs (250 atoms): 572 to 1,605 s each on 16 vCPUs (AMD EPYC, Intel Xeon).", "r²SCAN relaxation of the stack in our DFT code, 10 runs (250 atoms): 247 to 760 s each on 16 vCPUs (AMD EPYC, Intel Xeon)."]}